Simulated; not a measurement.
{"formula": "C12H20N14Ni", "space_group": "P-1", "property": "Bader charges", "method": {"name": "r²SCAN+rVV10, with Bader's analysis of the density", "program": "our DFT code", "known_error": "In our tests on over 100 crystals, our DFT code's and VASP's mean charges of an element differed by 0.01 e in the median, and by about 0.3 e at most, in perchlorates, where our DFT code's match a calculation with all the electrons."}, "notes": ["Sites are numbered by element in the order of the structure's list, and are given only where an element's atoms differ by 0.05 e or more.", "A Bader charge is not an oxidation state: in a salt it's usually smaller, and in an alloy it also counts how the atoms share the space.", "Our own script averages the atoms' charges, and gives any maximum of the density on a bond between two like atoms of a non-metal or metalloid to those atoms.", "The remaining notes are on the crystal's structure and ground state.", "r²SCAN makes azides too stable beside N₂. So an azide can seem stable though the real one would release energy by giving off N₂.", "Without a U, the gap in r²SCAN+rVV10 of a compound with moments on an open d shell can be several times too narrow.", "r²SCAN+rVV10 can choose the wrong magnetic order, or give one to a crystal that really has none."], "caution": "The crystal's structure or ground state is in some doubt; see the notes after the results.", "values": {"mean_charges_e": {"Ni": 1.25, "C": 0.63, "N": -0.83, "H": 0.14}, "charges_of_unlike_sites_e": {"C1": 0.33, "C2": 0.33, "C3": 1.23, "C4": 0.32, "C5": 1.24, "C6": 0.35, "N1": -0.17, "N2": -0.24, "N3": -1.22, "N4": -0.36, "N5": -1.22, "N6": -1.3, "N7": -1.28, "H1": 0.04, "H2": 0.05, "H3": 0.06, "H4": 0.06, "H5": 0.04, "H6": 0.03, "H7": 0.5, "H8": 0.02, "H9": 0.04, "H10": 0.52}, "mean_basin_volumes_Å3": {"Ni": 9.2, "C": 7.2, "N": 13.3, "H": 5.4}}, "structure": {"cell": {"a": 7.137, "b": 7.692, "c": 8.059, "alpha": 97, "beta": 102.28, "gamma": 111.88}, "sites": [["Ni", "1a", 0, 0, 0], ["C", "2i", 0.0818, 0.6204, 0.851], ["C", "2i", 0.2731, 0.5715, 0.918], ["C", "2i", 0.3058, 0.8483, 0.0827], ["C", "2i", 0.3721, 0.2907, 0.3499], ["C", "2i", 0.3879, 0.0305, 0.2106], ["C", "2i", 0.4203, 0.7207, 0.5541], ["N", "2i", 0.0218, 0.7907, 0.4128], ["N", "2i", 0.0647, 0.1552, 0.694], ["N", "2i", 0.1195, 0.7934, 0.9773], ["N", "2i", 0.1533, 0.1009, 0.8047], ["N", "2i", 0.2754, 0.1299, 0.197], ["N", "2i", 0.4054, 0.7317, 0.0683], ["N", "2i", 0.4384, 0.9009, 0.6546], ["H", "2i", 0.0664, 0.4974, 0.1562], ["H", "2i", 0.069, 0.6519, 0.7212], ["H", "2i", 0.2275, 0.4348, 0.9586], ["H", "2i", 0.263, 0.2731, 0.4302], ["H", "2i", 0.2783, 0.6001, 0.5559], ["H", "2i", 0.3583, 0.5655, 0.8217], ["H", "2i", 0.3164, 0.9405, 0.6425], ["H", "2i", 0.3987, 0.4264, 0.309], ["H", "2i", 0.4105, 0.7291, 0.4185], ["H", "2i", 0.4325, 0.2177, 0.8896]], "relaxed_in": "r²SCAN+rVV10", "starting_structure": "a measured one from the Crystallography Open Database"}, "ground_state": {"method": "r²SCAN+rVV10", "program": "our DFT code", "energy_above_hull_meV_per_atom": 217, "magnetic_order": "ferromagnetic", "kind_of_order_is_decided_in_this_method": false}, "notes_on_the_results": {"notes": ["The remaining notes are on the crystal's structure and ground state.", "Its volume ends 6% smaller than in the measured structure from which it began. The calculation leaves out thermal and zero-point expansion.", "The magnetic order is undecided, since the lowest states are too close to rank with confidence. The spins lie 7.1 Å or more apart and hardly couple, so they would be paramagnetic at all but the lowest temperatures.", "The gap depends on the order: in r²SCAN+rVV10 and on the same k-points, another state, with opposed spins and no net moment, has a gap that is 0.09 eV wider."]}, "run_times": {"this_property": ["Our DFT code, r²SCAN+rVV10 single point with Bader charges (47 atoms, 112 k-points, spin-polarised): 72 s on 16 vCPUs (Intel Xeon)."]}}